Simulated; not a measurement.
{"formula": "ErCuW2O8", "space_group": "P-1", "property": "infrared spectrum", "method": {"name": "r²SCAN, from the harmonic vibrations at Γ and the Born charges", "program": "our DFT code", "known_error": "In our tests of r²SCAN on 200 measured infrared and Raman lines of 41 crystals, half of the frequencies were within 1.6% and nine in ten within 7%, soft ones worst, but no intensity was compared with a measurement; none of those tests used our PAW files with 4f in the core."}, "notes": ["By symmetry, the optical modes are 15Ag, seen in Raman spectra alone; and 18Au, seen in infrared spectra alone.", "Only a few kinds of bond are examined in naming a mode's motion, so it may also stretch others.", "The lines are at their harmonic, transverse frequencies. Stability away from Γ wasn't calculated. Intensities are areas, averaged over directions and for a mole of the formula as it's written. A relative one has the largest as 100, and is null where symmetry forbids the line. Only the main shares of the kinetic energy are given.", "The values leave out spin–orbit coupling.", "The remaining notes are on the crystal's structure and ground state.", "Er is calculated as trivalent, with its 4f electrons held in the core, so their moment and levels are left out. Its PAW file is pslibrary's, regenerated with an added f projector that was set by agreement with VASP.", "r²SCAN binds monovalent Cu in oxides too weakly against divalent Cu and the metal, by about 0.1 eV for each Cu atom in our test against measurement. So it makes Cu₂O unstable against CuO and Cu, though the real one is stable.", "r²SCAN puts Cu's and Ag's filled d levels too high, so such a compound's gap is typically 0.8 to 1.5 eV too narrow, and can close.", "The ground state's values with spin–orbit coupling are our DFT code's without it, plus the changes that VASP finds in r²SCAN, since our DFT code can't add it with our PAW files that hold 4f electrons in the core."], "caution": "The crystal's structure or ground state is in some doubt; see the notes after the results.", "values": {"infrared_active_lines": 18, "strongest_line_cm-1": 794, "its_intensity_km_per_mol": 2794, "total_intensity_km_per_mol": 11016, "highest_polar_longitudinal_frequency_cm-1": 915, "lines": [{"frequency_cm-1": 41, "symmetry": "Au", "relative_intensity": 1, "raman_active": false, "kinetic_energy": "Cu 88%"}, {"frequency_cm-1": 78, "symmetry": "Au", "relative_intensity": 3, "raman_active": false, "kinetic_energy": "Er 59%, O 20%, W 18%"}, {"frequency_cm-1": 97, "symmetry": "Au", "relative_intensity": 0, "raman_active": false, "kinetic_energy": "Cu 89%"}, {"frequency_cm-1": 111, "symmetry": "Ag", "relative_intensity": null, "raman_active": true, "kinetic_energy": "W 87%"}, {"frequency_cm-1": 133, "symmetry": "Au", "relative_intensity": 11, "raman_active": false, "kinetic_energy": "Er 65%, W 15%, O 15%"}, {"frequency_cm-1": 140, "symmetry": "Au", "relative_intensity": 6, "raman_active": false, "kinetic_energy": "Er 73%"}, {"frequency_cm-1": 143, "symmetry": "Ag", "relative_intensity": null, "raman_active": true, "kinetic_energy": "W 51%, O 49%"}, {"frequency_cm-1": 154, "symmetry": "Ag", "relative_intensity": null, "raman_active": true, "kinetic_energy": "O 63%, W 37%"}, {"frequency_cm-1": 212, "symmetry": "Au", "relative_intensity": 8, "raman_active": false, "kinetic_energy": "O 71%, Cu 23%"}, {"frequency_cm-1": 219, "symmetry": "Au", "relative_intensity": 11, "raman_active": false, "kinetic_energy": "O 71%, Cu 16%"}, {"frequency_cm-1": 228, "symmetry": "Ag", "relative_intensity": null, "raman_active": true, "kinetic_energy": "W 59%, O 41%"}, {"frequency_cm-1": 230, "symmetry": "Ag", "relative_intensity": null, "raman_active": true, "kinetic_energy": "O 70%, W 30%"}, {"frequency_cm-1": 250, "symmetry": "Au", "relative_intensity": 8, "raman_active": false, "kinetic_energy": "O 93%"}, {"frequency_cm-1": 256, "symmetry": "Ag", "relative_intensity": null, "raman_active": true, "kinetic_energy": "O 99%"}, {"frequency_cm-1": 270, "symmetry": "Au", "relative_intensity": 5, "raman_active": false, "kinetic_energy": "O 71%, W 19%"}, {"frequency_cm-1": 296, "symmetry": "Au", "relative_intensity": 31, "raman_active": false, "kinetic_energy": "O 67%, W 18%"}, {"frequency_cm-1": 314, "symmetry": "Ag", "relative_intensity": null, "raman_active": true, "kinetic_energy": "O 95%"}, {"frequency_cm-1": 328, "symmetry": "Au", "relative_intensity": 14, "raman_active": false, "kinetic_energy": "O 85%"}, {"frequency_cm-1": 350, "symmetry": "Ag", "relative_intensity": null, "raman_active": true, "kinetic_energy": "O 93%"}, {"frequency_cm-1": 389, "symmetry": "Ag", "relative_intensity": null, "raman_active": true, "kinetic_energy": "O 96%"}, {"frequency_cm-1": 401, "symmetry": "Au", "relative_intensity": 5, "raman_active": false, "kinetic_energy": "O 96%"}, {"frequency_cm-1": 422, "symmetry": "Au", "relative_intensity": 34, "raman_active": false, "kinetic_energy": "O 92%", "motion": "stretches W–O"}, {"frequency_cm-1": 454, "symmetry": "Au", "relative_intensity": 23, "raman_active": false, "kinetic_energy": "O 80%, Cu 16%"}, {"frequency_cm-1": 480, "symmetry": "Ag", "relative_intensity": null, "raman_active": true, "kinetic_energy": "O 99%"}, {"frequency_cm-1": 541, "symmetry": "Ag", "relative_intensity": null, "raman_active": true, "kinetic_energy": "O 100%", "motion": "stretches W–O"}, {"frequency_cm-1": 569, "symmetry": "Au", "relative_intensity": 72, "raman_active": false, "kinetic_energy": "O 91%", "motion": "stretches W–O"}, {"frequency_cm-1": 667, "symmetry": "Ag", "relative_intensity": null, "raman_active": true, "kinetic_energy": "O 98%", "motion": "stretches W–O"}, {"frequency_cm-1": 761, "symmetry": "Au", "relative_intensity": 43, "raman_active": false, "kinetic_energy": "O 91%", "motion": "stretches W–O and Cu–O"}, {"frequency_cm-1": 794, "symmetry": "Au", "relative_intensity": 100, "raman_active": false, "kinetic_energy": "O 90%", "motion": "stretches W–O"}, {"frequency_cm-1": 794, "symmetry": "Ag", "relative_intensity": null, "raman_active": true, "kinetic_energy": "O 94%", "motion": "stretches W–O"}, {"frequency_cm-1": 802, "symmetry": "Ag", "relative_intensity": null, "raman_active": true, "kinetic_energy": "O 94%", "motion": "stretches W–O"}, {"frequency_cm-1": 873, "symmetry": "Au", "relative_intensity": 19, "raman_active": false, "kinetic_energy": "O 98%", "motion": "stretches W–O"}, {"frequency_cm-1": 915, "symmetry": "Ag", "relative_intensity": null, "raman_active": true, "kinetic_energy": "O 97%", "motion": "stretches W–O"}]}, "structure": {"cell": {"a": 5, "b": 5.997, "c": 5.982, "alpha": 109.71, "beta": 91.67, "gamma": 113.66}, "sites": [["Er", "1a", 0, 0, 0], ["Cu", "1f", 0.5, 0, 0.5], ["W", "2i", 0.2437, 0.4808, 0.6731], ["O", "2i", 0.0054, 0.2538, 0.7901], ["O", "2i", 0.0334, 0.6953, 0.6705], ["O", "2i", 0.4554, 0.2955, 0.525], ["O", "2i", 0.4869, 0.2628, 0.0689]], "relaxed_in": "r²SCAN", "starting_structure": "a calculated one from the Materials Project"}, "ground_state": {"method": "r²SCAN", "program": "our DFT code", "energy_above_hull_meV_per_atom": 23, "magnetic_order_without_4f_moments": "none"}, "notes_on_the_results": {"notes": ["The Born charges, as means over directions and each element's atoms, are 4.84 for Er, 0.75 for Cu, 5.81 for W and −2.15 for O. A line's dipole needn't follow from the mean Born charges, since their principal values run from 3.82 to 5.97 for Er, from 0.18 to 1.34 for Cu and from −4.41 to −0.86 for O.", "The remaining notes are on the crystal's structure and ground state.", "Another structure of this formula, one from the Materials Project in space group P2/c, lies 9 meV per atom below the crystal."]}, "run_times": {"this_property": ["Our DFT code, r²SCAN DFPT Γ-point phonons, permittivity and Born charges with their ground state (12 atoms, 175 k-points, 288-point k-mesh for the field's response in a reduced basis, 640-point k-mesh for the sum of the electric susceptibility): 12 min on 16 vCPUs (AMD EPYC)."]}}